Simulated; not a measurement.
{"material": "A free film of rutile (P4₂/mnm) TiO2 with (110) faces, 6 layers of cations thick, in a 2×1 cell, at its crystal's own lattice, bare, doped with 1 × (1 Sr for Ti and 1 O vacancy) in the cell", "series": ["A free film of rutile (P4₂/mnm) TiO2 with (110) faces, 6 layers of cations thick, in a 2×1 cell, at its crystal's own lattice, bare, doped with 1 × (a dopant's neutral group) in the cell. What changes is the dopant.", "A free film of TiO2, 6 layers of cations thick, with 4 in each, at its crystal's own lattice, doped with 1 × (1 Sr for Ti and 1 O vacancy) in the cell. What changes is the phase and its face."], "method": "Plane-wave PAW DFT in VASP 6.6.1, with static nuclei and a 600 eV cutoff, on a neutral periodic film of Ti23SrO47 with 14 Å of vacuum and a dipole correction. It was cut from the crystal's r²SCAN+rVV10 structure (indexed on a cell of 4.584, 4.584 and 2.951 Å at 90.0°, 90.0° and 90.0°), with a face of 5.901 × 6.483 Å at 90.0°. Energies are on a 2×1 k-mesh that is shifted off Γ. Levels are on a 2×2 one with Γ, which can miss a band's edge, and so are HSE06's energies, as differences from r²SCAN+rVV10's. One-shot HSE06 is HSE06's energy and levels on r²SCAN+rVV10's orbitals, without self-consistency. There is no vibrational energy, substrate or electrode. The cell has 24 cation sites, 4 in each layer, so the dopants aren't dilute. At each depth the learned potential PET-MAD, with an electrostatic term of ours, searched their sites and surroundings, from the undoped film's r²SCAN+rVV10 structure. The dopants stay in the named layers of cations, or for an anion beside them, and anything that only balances their charge may lie about a layer further. The middle is only 2 layers under a face's, so it isn't the bulk. It is both central layers, which dopants may share, so the sign of the vacuum's step there can depend on which the search took. r²SCAN+rVV10 relaxed the lowest few, with every atom free and steps from PET-MAD, and the other functionals' values are single points on the lowest that keeps the phase, or failing that the lowest. For the solution energy the undoped film takes up 1 cation of rock-salt SrO and gives off 1 cation of rutile TiO2. By our own mark, a doped film keeps its phase if the bonds of the half of its cations that lie furthest from the dopants are, as vectors, within 0.16 Å of the undoped film's on average.", "known_errors": ["r²SCAN+rVV10's segregation energies, against 4 estimated from annealed surfaces (Y in ZrO2 and Al2O3, Ca in MgO and Mg in Al2O3): 143% off on average (our mark is 50%), and 3 are too large in size; 4 of 4 have the right sign. This missed our marks. Their trends across dopants, and the solution energies, are unchecked.", "The crystals' ionisation energies in HSE06, one-shot or self-consistent, against 9 from photoemission on oxides and GaN: 7% off on average (our mark is 10%), and 3 are too large in size; the changes between them are 71% off (mark 50%), and 24 of 27 go the right way. This missed our marks.", "A search with twice the effort, from another seed, found a lower form, by over 0.05 eV a cell, in 3 of 35 of the dopants' depths that keep their phase. The largest gain was 1.05 eV a cell, or 70% of their mean solution energy.", "In PBEsol, Quantum ESPRESSO's energies for each area differ from VASP's by 1.1% on average, in 82 of our bare films.", "On average over the 83 of our bare TiO2 films that had both, one-shot HSE06 differs from self-consistent HSE06 by 1.2% in the energy for each area, -0.04 eV (-0.4%) in the ionisation energy and +0.40 eV (+10.1%) in the gap.", "All these functionals put the anatase, brookite and α-PbO₂-type crystals under rutile, but calorimetry has the first two 27 and 7 meV per cation over it (Ranade et al., 2002), so comparisons of TiO2's phases are biased against rutile.", "A dopant's own empty level may be further off. One-shot gaps are wider than self-consistent ones by 10% in TiO2, 32% in CeO2, and within 5% of them in our other compounds that had both.", "A doped film often has several nearly tied forms, and which is lowest can change the vacuum's step by 1 eV, or as much as its whole size."], "doubts": ["Some of these results are doubtful; see the notes after them."], "thickness_at_the_crystal's_density_nm": 1.94, "segregation_energy_eV_per_Sr": {"about": "The film's energy with the dopants there, over that with them in its middle.", "in the top layer": {"r²SCAN+rVV10": -1.66, "r²SCAN": -1.499, "PBEsol": -1.377, "LDA": -1.677, "one-shot HSE06": -1.443, "methods_agree_on_the_sign": "yes"}, "in the second layer": {"r²SCAN+rVV10": -0.412, "r²SCAN": -0.342, "PBEsol": -0.319, "LDA": -0.328, "one-shot HSE06": -0.308, "methods_agree_on_the_sign": "yes"}}, "about_the_edges": "Against the vacuum beside each face. The film's own edges are its last filled and first empty levels, wherever in the film they lie.", "the_undoped_film's_own_edges_eV": {"r²SCAN+rVV10": {"top": {"ionisation_energy": 7.62, "electron_affinity": 5.25}, "bottom": {"ionisation_energy": 7.62, "electron_affinity": 5.26}, "gap": 2.36}, "one-shot HSE06": {"top": {"ionisation_energy": 8.31, "electron_affinity": 4.34}, "bottom": {"ionisation_energy": 8.31, "electron_affinity": 4.35}, "gap": 3.97}}, "about_the_sites": "Coordinations are Hoppe's effective ones, with their weighted bond lengths, and charges are Bader's. A vacancy's place is the undoped film's O site that is left over when the others are paired with the doped film's anions. Those often move so that two or more sites share the vacancy, and another of them, a few Å away, could then as well have been given.", "with_the_dopants": {"in the top layer": {"search": "PET-MAD relaxed 575 starts, of which 0 left the phase, and r²SCAN+rVV10 relaxed 1. Of PET-MAD's starts, 3 came from the forms that like dopants or hosts take.", "r²SCAN+rVV10_change_in_the_bonds_far_from_them_A": 0.02, "that_change_in_each_layer_from_the_top_A": [1.15, 0.16, 0.07, 0.03, 0.01, 0.01], "solution_energy_eV_per_Sr": {"r²SCAN+rVV10": -0.499, "r²SCAN": -0.482, "PBEsol": -0.522, "LDA": -0.656, "one-shot HSE06": -0.554, "methods_agree_on_the_sign": "yes"}, "change_from_the_undoped_film_in_the_top's_vacuum_over_the_bottom's_eV": {"r²SCAN+rVV10": -1.15, "r²SCAN": -1.15, "PBEsol": -1.08, "LDA": -1.07}, "the_film's_own_edges_eV": {"r²SCAN+rVV10": {"top": {"ionisation_energy": 6.49, "electron_affinity": 4.22}, "bottom": {"ionisation_energy": 7.64, "electron_affinity": 5.37}, "gap": 2.27}, "one-shot HSE06": {"top": {"ionisation_energy": 7.18, "electron_affinity": 3.32}, "bottom": {"ionisation_energy": 8.33, "electron_affinity": 4.47}, "gap": 3.86}}, "r²SCAN+rVV10_sites": [{"what": "Sr", "depth_under_the_top_layer_A": -0.04, "coordination": 6.7, "bond_A": 2.552, "bader_charge_e": 1.65}, {"what": "O vacancy", "depth_under_the_top_layer_A": -0.02, "distances_to_those_before_A": [1.39]}]}, "in the second layer": {"search": "PET-MAD relaxed 801 starts, of which 0 left the phase, and r²SCAN+rVV10 relaxed 4. Of PET-MAD's starts, 5 came from the forms that like dopants or hosts take. The others ended +0.54, +0.54 and +0.61 eV from this one.", "r²SCAN+rVV10_change_in_the_bonds_far_from_them_A": 0.05, "that_change_in_each_layer_from_the_top_A": [0.16, 1.05, 0.22, 0.1, 0.03, 0.01], "solution_energy_eV_per_Sr": {"r²SCAN+rVV10": 0.749, "r²SCAN": 0.675, "PBEsol": 0.536, "LDA": 0.693, "one-shot HSE06": 0.581, "methods_agree_on_the_sign": "yes"}, "change_from_the_undoped_film_in_the_top's_vacuum_over_the_bottom's_eV": {"r²SCAN+rVV10": 0.34, "r²SCAN": 0.35, "PBEsol": 0.32, "LDA": 0.32}, "the_film's_own_edges_eV": {"r²SCAN+rVV10": {"top": {"ionisation_energy": 8.0, "electron_affinity": 5.66}, "bottom": {"ionisation_energy": 7.66, "electron_affinity": 5.32}, "gap": 2.34}, "one-shot HSE06": {"top": {"ionisation_energy": 8.7, "electron_affinity": 4.75}, "bottom": {"ionisation_energy": 8.36, "electron_affinity": 4.41}, "gap": 3.95}}, "r²SCAN+rVV10_sites": [{"what": "Sr", "depth_under_the_top_layer_A": 3.35, "coordination": 9.2, "bond_A": 2.704, "bader_charge_e": 1.67}, {"what": "O vacancy", "depth_under_the_top_layer_A": 3.43, "distances_to_those_before_A": [0.16]}]}, "in the middle": {"search": "PET-MAD relaxed 668 starts, of which 2 left the phase, and r²SCAN+rVV10 relaxed 1. Of PET-MAD's starts, 5 came from the forms that like dopants or hosts take.", "r²SCAN+rVV10_change_in_the_bonds_far_from_them_A": 0.04, "that_change_in_each_layer_from_the_top_A": [0.06, 0.14, 1.22, 0.13, 0.04, 0.01], "solution_energy_eV_per_Sr": {"r²SCAN+rVV10": 1.161, "r²SCAN": 1.017, "PBEsol": 0.856, "LDA": 1.021, "one-shot HSE06": 0.889, "methods_agree_on_the_sign": "yes"}, "change_from_the_undoped_film_in_the_top's_vacuum_over_the_bottom's_eV": {"r²SCAN+rVV10": -0.53, "r²SCAN": -0.53, "PBEsol": -0.47, "LDA": -0.46}, "the_film's_own_edges_eV": {"r²SCAN+rVV10": {"top": {"ionisation_energy": 7.27, "electron_affinity": 5.07}, "bottom": {"ionisation_energy": 7.79, "electron_affinity": 5.6}, "gap": 2.19}, "one-shot HSE06": {"top": {"ionisation_energy": 7.96, "electron_affinity": 4.16}, "bottom": {"ionisation_energy": 8.48, "electron_affinity": 4.69}, "gap": 3.8}}, "r²SCAN+rVV10_sites": [{"what": "Sr", "depth_under_the_top_layer_A": 6.6, "coordination": 8.8, "bond_A": 2.616, "bader_charge_e": 1.64}, {"what": "O vacancy", "depth_under_the_top_layer_A": 6.76, "distances_to_those_before_A": [0.98]}]}}, "r²SCAN+rVV10_structure_with_the_dopants_in_the_top_layer": {"cell_A": [[5.901, 0.0, 0.0], [0.0, 6.483, 0.0], [0.0, 0.0, 32.9]], "fractional_positions": {"O": "0.3026 0.9478 0.7865; 0.7507 0.9433 0.7855; 0.7549 0.3333 0.7614; 0.2941 0.3278 0.7609; 0.0372 0.6567 0.7503; 0.0212 0.0729 0.7135; 0.5202 0.0027 0.7120; 0.5183 0.5102 0.6841; 0.0171 0.4735 0.6836; 0.7789 0.8117 0.6531; 0.2577 0.8110 0.6531; 0.7601 0.1987 0.6480; 0.2765 0.1993 0.6480; 0.0194 0.5115 0.6082; 0.5174 0.5119 0.6080; 0.0186 0.0005 0.5909; 0.5182 0.9900 0.5906; 0.7670 0.3029 0.5505; 0.2695 0.3028 0.5504; 0.7682 0.6972 0.5488; 0.2680 0.6974 0.5487; 0.0179 0.0012 0.5131; 0.5183 0.0024 0.5130; 0.0172 0.4969 0.4892; 0.5173 0.4972 0.4890; 0.2673 0.8044 0.4520; 0.7671 0.8044 0.4519; 0.2671 0.1926 0.4514; 0.7672 0.1926 0.4514; 0.5172 0.4991 0.4121; 0.0172 0.4992 0.4119; 0.0170 0.9971 0.3916; 0.5170 0.9972 0.3916; 0.7671 0.2992 0.3518; 0.2668 0.2992 0.3518; 0.7669 0.6962 0.3514; 0.2667 0.6962 0.3514; 0.5169 0.9980 0.3140; 0.0169 0.9980 0.3139; 0.5165 0.4960 0.2909; 0.0166 0.4960 0.2908; 0.2665 0.8077 0.2493; 0.7665 0.8078 0.2493; 0.7664 0.1843 0.2490; 0.2664 0.1842 0.2490; 0.0164 0.4964 0.2135; 0.5164 0.4964 0.2135", "Ti": "0.0276 0.9203 0.7617; 0.5259 0.1194 0.7608; 0.0240 0.3735 0.7353; 0.5194 0.0075 0.6532; 0.0194 0.0128 0.6528; 0.7527 0.5093 0.6472; 0.2688 0.5096 0.6443; 0.7684 0.9988 0.5535; 0.2693 0.9988 0.5533; 0.0187 0.5003 0.5476; 0.5191 0.4989 0.5457; 0.0183 0.9989 0.4559; 0.5184 0.9991 0.4557; 0.7688 0.4989 0.4481; 0.2661 0.4989 0.4481; 0.7672 0.9992 0.3565; 0.2671 0.9992 0.3565; 0.5170 0.4987 0.3464; 0.0170 0.4988 0.3461; 0.5166 0.9961 0.2595; 0.0166 0.9961 0.2595; 0.7662 0.4958 0.2457; 0.2664 0.4958 0.2457", "Sr": "0.5182 0.6441 0.7541"}}, "notes_on_the_results": {"doubts": ["PET-MAD hasn't shown that the film with the dopants in the second layer returns to its phase with the host's own atoms put back, so its values may include a lasting rearrangement of the host."]}, "run_times": ["a crystal's r²SCAN+rVV10 relaxation in VASP, with steps from PET-MAD, 3 runs (2 to 6 atoms): 77 to 370 s each on 8 vCPUs (AMD EPYC, Intel Xeon).", "a search of the faces with the learned potential PET-MAD, 4 runs (36 to 72 atoms): 146 to 462 s each on 16 vCPUs (AMD EPYC).", "a film's r²SCAN+rVV10 relaxation in VASP, with steps from PET-MAD, 16 runs (36 to 72 atoms): 705 to 5,820 s each on 16 vCPUs (AMD EPYC, Intel Xeon).", "a crystal's r²SCAN+rVV10 relaxation in VASP, with steps from PET-MAD, 2 runs (12 to 24 atoms): 394 to 976 s each on 16 vCPUs (AMD EPYC, Intel Xeon).", "a search of the dopants' sites with the learned potential PET-MAD, 12 runs (71 atoms): 216 to 495 s each on 32 vCPUs (AMD EPYC, Intel Xeon).", "a search of the dopants' sites with the learned potential PET-MAD, 4 runs (71 atoms): 58 to 408 s each on 8 vCPUs (AMD EPYC, Intel Xeon).", "a film's single points in VASP, in r²SCAN+rVV10, r²SCAN, PBEsol and the LDA, with Bader's charges by critic2, 4 runs (71 to 72 atoms): 2,137 to 3,829 s each on 16 vCPUs (AMD EPYC, Intel Xeon).", "a film's one-shot HSE06 single point in VASP, after one in r²SCAN+rVV10, 4 runs (71 to 72 atoms): 1,920 to 3,997 s each on 16 vCPUs (AMD EPYC).", "a crystal's single points in VASP, in r²SCAN+rVV10, r²SCAN, PBEsol and the LDA, with Bader's charges by critic2, 3 runs (2 to 12 atoms): 99 to 170 s each on 8 vCPUs (AMD EPYC).", "a crystal's one-shot HSE06 single point in VASP, after one in r²SCAN+rVV10, 3 runs (2 to 12 atoms): 47 to 351 s each on 8 vCPUs (AMD EPYC, Intel Xeon)."]}